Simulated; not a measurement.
{"formula": "Mg2InSbN4", "space_group": "Pmn2_1", "property": "point defect", "of": {"defect": "N vacancy", "site": ["N", "4b", 0.2355, 0.8337, 0.1177]}, "method": {"name": "r²SCAN supercell at one k-point, searched from several starting structures in PBEsol, corrected for its size, and set against HSE06's band edges", "program": "VASP 6.6.1, with our DFT code for the band edges and the permittivity, and pydefect 0.10.1 for the correction", "known_error": "Seven anion vacancies' levels were 0.6 eV from measured ones on average; formation energies were 0.5 eV off for Schottky and Frenkel pairs, nearly all in halides, and a like calculation of neutral oxygen vacancies was 0.8 eV off."}, "notes": ["The remaining notes are on the crystal's structure and ground state.", "The gap in r²SCAN is typically 20 to 30% too narrow, by our tests."], "caution": "Some of these results are doubtful; see the notes after them.", "structure": {"cell": {"a": 6.831, "b": 5.943, "c": 5.486}, "sites": [["Mg", "4b", 0.2492, 0.167, 0], ["In", "2a", 0, 0.3351, 0.4989], ["Sb", "2a", 0, 0.6701, 0.9952], ["N", "2a", 0, 0.349, 0.1022], ["N", "2a", 0, 0.6779, 0.632], ["N", "4b", 0.2355, 0.8337, 0.1177]], "relaxed_in": "r²SCAN", "starting_structure": "a calculated one from the Alexandria database"}, "values": {"host_band_gap_eV": 2.24, "stable_charges": [1, 0], "further_charges_may_be_stable": true, "transition_levels": [{"charges": "+1/0", "above_valence_band_eV": 2.21, "below_conduction_band_eV": 0.03, "kind": "shallow donor"}], "formation_energy_with_fermi_level_at_valence_band_top_eV": {"+1": -0.45, "0": 1.77}, "formation_energy_with_fermi_level_in_mid_gap_eV": 0.67, "growth_for_these_energies": {"chemical_potentials_from_elements_at_0_K_eV": {"N": 0.0}}}, "ground_state": {"method": "r²SCAN", "program": "our DFT code", "energy_above_hull_meV_per_atom": 7, "magnetic_order": "none"}, "notes_on_the_results": {"notes": ["Charges from +3 to −1 were calculated, in a supercell of 64 atoms whose images lie 10.6 Å apart. There, at one mean-value k-point, away from Γ, VASP relaxed 15 defect structures with PBEsol, and then, with r²SCAN, the best at each charge that the defect held. A relaxation stops, often at its first step in the second functional, once it is predicted to gain under 4 meV more in the first or 8 meV in the second, and that gain is counted. One that runs out of steps may have up to 50 meV left. The size correction (after Kumagai and Oba) uses a static permittivity of 8.4 to 10.4 by axis. Of three sites it is on the one that is lowest at a charge of +3, by 0.02 and 0.03 eV in PBEsol. Its other charges were started only there, and on another site its levels may differ.", "Aligned by the mean electrostatic potential, HSE06's valence-band top lies 0.54 eV below r²SCAN's, and its conduction-band bottom 0.16 eV above r²SCAN's, whose gap is 1.55 eV with the supercell's settings. These values leave out spin–orbit coupling, which hardly changes the ground state's gap. Unless it is said below, a deep level stays put while those edges move, so its depth changes by that edge's shift.", "The level (+1/0) is shallow: no deeper state of its electron was found by a search that began in PBEsol, and a hydrogen-like model with a calculated band mass of 0.18 free-electron masses binds it by roughly 0.028 eV. It isn't clear whether one of its orbitals shifts with a band edge from r²SCAN to HSE06, which leaves its level (+2/+1) unsettled.", "At a charge of +2, with one unpaired electron and 64% of the atoms' spin on three N and one Sb, its nearest Sb (at first 2.00 Å away) moves by under 0.05 Å on average, its 2 nearest Mg (at first 2.09 Å away) move about 0.35 Å outwards, and its nearest In (at first 2.17 Å away) moves about 0.25 Å outwards. At a charge of +1, its nearest Sb (at first 2.00 Å away) moves about 0.15 Å inwards, its 2 nearest Mg (at first 2.09 Å away) move about 0.25 Å outwards, and its nearest In (at first 2.17 Å away) moves about 0.1 Å outwards.", "By these energies the crystal can't form from N₂ at 1000 K and 1 bar (−1.03 eV for N), so, of the growths that its competing phases allow, the one that needs the least of that gas is taken, whether or not it is the best. These energies put the crystal 1 meV per atom above its competing phases of other formulas, which is within the functional's error, so it is taken as level with them, which narrows the chemical potentials' range or fixes them.", "At a charge of +2 the defect can capture an electron from the conduction-band bottom, which frees 1.98 eV. Its luminescence isn't settled, since its level (+2/+1) turns on whether one of its orbitals moves with a band edge, which is in doubt, so these numbers are only for information. The atoms then move, by 2.6 amu^½ Å in mass-weighted distance, and give 0.48 eV to phonons, so the emission peaks at 1.50 eV. Of that relaxation, 0.12 eV is the correction for the cell's size, mostly for the ions' polarisation beyond it. The motion and its forces are only those within the cell. By the forces that set off that motion, the phonons' mean energy is 43 meV, and so the Huang–Rhys factor is 11. That makes the band 0.34 eV wide at half its height in the cold, and 0.41 eV at 300 K. The two states' parabolas cross 1.2 eV up, which is the classical barrier to capture without light. Any error in HSE06's gap passes into these energies.", "No search was made for a distortion that traps its electron on the host's atoms, and one so light is taken to stay free.", "The energy at a charge of +2 turns on whether one of its orbitals shifts with a band edge from r²SCAN to HSE06, so neither that nor its levels are settled. Whether a charge more positive than +1 is stable isn't known, since that turns on an energy that this method can't give.", "These numbers aren't settled, and are only for information. With the Fermi level at the valence-band top, the formation energy came out at −0.54 eV at a charge of +3 and −0.71 eV at +2. Counted from the valence-band top, the runs put the level (+2/+1) at 0.27 eV.", "With the Fermi level at the valence-band top, the formation energy is 4.90 eV at a charge of −1. By these runs that charge is never stable, and in a larger cell the defect may not keep it.", "With the Fermi level less than 0.45 eV above the valence-band top its energy is below zero, so it would form until it had pushed the Fermi level back."]}, "run_times": {"this_property": ["Our DFT code, r²SCAN single point (16 atoms, 48 k-points): 11 s on 4 vCPUs (AMD EPYC).", "Our DFT code, HSE06 single point (16 atoms, 54 k-points): 61 s on 16 vCPUs (AMD EPYC).", "Our DFT code, r²SCAN single point with band energies (16 atoms, 108 k-points, bands at 4 k-points): 18 s on 4 vCPUs (AMD EPYC).", "Our DFT code, r²SCAN DFPT Γ-point phonons, permittivity and Born charges with their ground state (16 atoms, 72 k-points, 336-point k-mesh for the density and further k-points of its own for the field's response): 2.9 min on 16 vCPUs (AMD EPYC).", "pydefect, finite-size charge corrections, 18 runs: 2 to 4 s each on 4 vCPUs (AMD EPYC), summing to 44 s.", "Its runs, timed or not, include those on the perfect crystal, and any on an element, but not those behind its hull of competing phases."]}}